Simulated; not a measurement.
{"formula": "LaErO3", "space_group": "Pnma", "property": "orbital make-up of the electronic states", "method": {"name": "r²SCAN, with Löwdin's projections of the states", "program": "our DFT code", "known_error": "In our tests on 61 crystals, our DFT code and VASP agreed within 0.05 eV on a centre and 1 point on a share nine times in ten, but another choice of orbitals often changes a share by 10 to 60% of itself, and typically moves a centre by 0.1 eV, or by 0.3 for an early metal's d and 0.7 for a metal's p."}, "notes": ["Our DFT code projects the states on free atoms' orbitals, made orthogonal by Löwdin's method, and our own script averages over energy, so counts and shares are approximate.", "A shell's centre is the mean energy of the middle 80% of its filled states, over all its element's atoms, and its marks are the means around their 10% and 90% points. Its count includes its share of the bonds, so a formally empty shell has one too.", "What a shell has below the lowest energy that is counted, as in the 2s bands of N, O and F, is left out, so its count can be short.", "Energies are from the valence-band top, and states are counted down to −12 eV. A shell may have gaps between its marks, so its centre is a mean and needn't be a level. Weight in a distant band can pull a mark far out, and the centre too.", "The shares of the highest filled and the lowest empty state are means over any states that are degenerate with them. Those within 0.3 eV can differ, since a flatter band nearby can outweigh that state.", "The rest of the states lies in shells that aren't named, such as most elements' outer s, or in no orbital, as between the atoms. Most metals' empty p shells aren't projected on, so their neighbours' counts and shares take in part of that weight.", "The d shells of La and Er are wide enough to take in part of the neighbours' states, so their weight in the filled states can be too high.", "The f shell of La is empty in the free atom, so its count is mixed in from other states, and its weight in the filled states depends much on the projection.", "r²SCAN puts the empty f levels of La too low, so their share of the lowest empty states can be too high.", "The remaining notes are on the crystal's structure and ground state.", "Er is calculated as trivalent, with its 4f electrons held in the core, so their moment and levels are left out. Its PAW file is pslibrary's, regenerated with an added f projector that was set by agreement with VASP.", "The gap in r²SCAN is usually too narrow, but the 4f levels that are left out, above all Pr's and Tb's, can really lie inside a wide gap, and make the real one narrower still."], "caution": "The crystal's structure or ground state is in some doubt; see the notes after the results.", "structure": {"cell": {"a": 6.045, "b": 8.436, "c": 5.848}, "sites": [["La", "4c", 0.0491, 0.25, 0.4851], ["Er", "4a", 0, 0, 0], ["O", "4c", 0.4458, 0.25, 0.6242], ["O", "8d", 0.195, 0.566, 0.6932]], "relaxed_in": "r²SCAN", "starting_structure": "a measured one from the Crystallography Open Database"}, "values": {"filled_shells": {"La 5d": {"electrons_per_atom": 1.2, "centre_eV": -1.82, "lower_mark_eV": -2.7, "upper_mark_eV": -0.8}, "La 4f": {"electrons_per_atom": 0.2, "centre_eV": -1.03, "lower_mark_eV": -2.2, "upper_mark_eV": -0.3}, "Er 5d": {"electrons_per_atom": 1.2, "centre_eV": -1.93, "lower_mark_eV": -2.7, "upper_mark_eV": -0.9}, "O 2p": {"electrons_per_atom": 4.8, "centre_eV": -1.3, "lower_mark_eV": -2.5, "upper_mark_eV": -0.3}}, "shares_within_0.3_eV_of_the_valence_band_top_percent": {"O 2p": 92, "La 5d": 2, "La 4f": 1, "Er 5d": 1, "the rest": 4}, "shares_within_0.3_eV_of_the_conduction_band_bottom_percent": {"La 4f": 61, "Er 5d": 19, "La 5d": 15, "O 2p": 4, "the rest": 2}, "shares_of_the_highest_filled_state_percent": {"O 2p": 93, "La 5d": 1, "La 4f": 1, "Er 5d": 1, "the rest": 4}, "shares_of_the_lowest_empty_state_percent": {"La 4f": 56, "Er 5d": 32, "La 5d": 10, "O 2p": 2, "the rest": 1}}, "ground_state": {"method": "r²SCAN", "program": "our DFT code", "energy_above_hull_meV_per_atom": 4, "magnetic_order_without_4f_moments": "none"}, "notes_on_the_results": {"notes": ["The remaining notes are on the crystal's structure and ground state.", "Learned potentials relaxed some other structures of this formula and put them higher, and DFT didn't calculate them, so one may still be lower."]}, "run_times": {"this_property": ["Our DFT code, r²SCAN single point with density of states (20 atoms, 60 k-points, 630-point k-mesh for the density of states): 35 s on 16 vCPUs (AMD EPYC)."]}}